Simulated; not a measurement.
{"formula": "GaTh4Se3", "space_group": "Pm-3m", "property": "plasma frequency and Fermi velocity", "method": {"name": "r²SCAN+rVV10", "program": "The DFT code and BoltzTraP2 26.3.1", "known_error": "In our tests on 28 metals, its plasma frequencies missed the measured ones by 13% in the median and were mostly too high, most of all in the magnets Fe and FeSn, at 1.7 and 2.6 times the measured."}, "notes": ["BoltzTraP2 interpolated the bands from 280 irreducible k-points. The sums over the Fermi surface are at 300 K, without spin–orbit coupling. The plasma frequency is Drude's, unscreened. All electrons are taken to have one mean free path λ, which isn't calculated. Correlations that make electrons heavier are left out."], "structure": {"cell": {"a": 5.968}, "sites": [["Ga", "1a", 0, 0, 0], ["Th", "1b", 0.5, 0.5, 0.5], ["Th", "3d", 0.5, 0, 0], ["Se", "3c", 0, 0.5, 0.5]], "relaxed_in": "r²SCAN+rVV10", "starting_structure": "a calculated one from the Alexandria database"}, "values": {"plasma_frequency_eV": 3.98, "rms_fermi_velocity_1e5_m_per_s": 4.6, "resistivity_times_mean_free_path_1e-16_ohm_m2": 15.8}, "ground_state": {"method": "r²SCAN+rVV10", "program": "dft", "energy_above_hull_meV_per_atom": 0, "magnetic_order": "none"}, "notes_on_the_results": {"notes": ["On their own k-mesh, these sums have 0.76 states per eV and atom at the Fermi level."]}, "run_times": {"this_property": ["r²SCAN+rVV10 single point with band energies, 2 runs (8 atoms, 256 k-points): 18 s (bands at 28 k-points) and 18 s (bands at 56 k-points) on 4 vCPUs (Intel Xeon).", "r²SCAN+rVV10 single point with band energies, 5 runs (8 atoms, 256 k-points): from 14 s (bands at 280 k-points) to 17 s (bands at 320 k-points) on 16 vCPUs (Intel Xeon), summing to 79 s.", "BoltzTraP2, band interpolation and Boltzmann transport, 4 runs (8 atoms, 6 bands): from 3 s (28 irreducible k-points) to 6 s (110 irreducible k-points) on 4 vCPUs (Intel Xeon), summing to 18 s.", "Together these used 25 vCPU-minutes."]}}